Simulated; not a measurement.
{"formula": "Sc6C2S", "space_group": "P-31m", "property": "optical response and colour of a metal", "method": {"name": "r²SCAN", "program": "dft", "known_error": "In our tests on 21 metals, its reflectance near 633 nm missed the measured one by 4 percentage points in the median, but by 19 to 28 in copper, TiN and AuAl₂, and in an earlier test by 38 in VN."}, "notes": ["The spectrum is that of independent particles, without local fields or spin–orbit coupling. The free electrons' damping isn't calculated, but taken as 0.1 eV. The transitions between bands are smeared by 0.1 eV, and their lifetimes, which would smooth peaks and dips, are left out.", "A reflectance is a flat surface's at normal incidence, and the colour is that of its mirror reflection in daylight. They and ε are means over polarisations. The film is free-standing and has that mean ε, and the sunlight is AM1.5G. The sphere is far smaller than the wavelength, and a value for a range is a mean over photon energy. The dip is the lowest clear local minimum from 390 to 750 nm, and its place is only rough.", "These are the figures of the magnetic order that is given, and can change much with that order. The plasma energy and colour can be far off if the moments are false.", "The lowest plasmon is taken as the first energy at which ε₁ rises through zero with an ε₂ under 2, or under 5 if that zero is sharp. The strongest peak of energy loss can lie far higher. Over 8 eV ε₁ often grazes zero, so the plasmon can be many eV wide, and another zero could have counted. Its energy hasn't been tested against measurement."], "caution": "The crystal's structure or ground state is in some doubt; see the notes after the results.", "structure": {"cell": {"a": 5.929, "c": 5.611}, "sites": [["Sc", "6k", 0.3644, 0, 0.2314], ["C", "2c", "1/3", "2/3", 0], ["S", "1a", 0, 0, 0]], "relaxed_in": "r²SCAN", "starting_structure": "a calculated one from the Alexandria database"}, "values": {"unscreened_plasma_energy_of_free_electrons_eV": 2.07, "least_unscreened_plasma_energy_over_polarisations_eV": 1.96, "polarisation_of_plasmon_and_onset": "along c", "lowest_plasmon_eV": 12.45, "interband_onset_eV": null, "reflectance_percent": {"450 nm": 30, "550 nm": 30, "633 nm": 33, "650 nm": 35}, "permittivity_at_633_nm": {"ε1": 2.1, "ε2": 7.4}, "dip_in_reflectance": {"wavelength_nm": 510, "reflectance_percent": 27}, "interband_ε2": {"0.5 eV": 17, "0.75 eV": 29, "1 eV": 24, "1.25 eV": 18, "1.5 eV": 13, "2 eV": 7.1, "3 eV": 7.4, "5 eV": 5.7}, "colour_CIELAB": {"L*": 61, "a*": 4, "b*": 0, "C*": 4}, "sunlight_absorbed_by_an_opaque_piece_percent": 58, "daylight_through_a_10_nm_film_percent": 52, "width_of_hyperbolic_range_eV": 0.0, "absorption_of_a_small_sphere_in_water_um2_per_um3": {"400 to 700 nm": 18, "700 to 1350 nm": 9.3}, "mean_interband_ε2_from_800_to_2500_nm": 22}, "ground_state": {"method": "r²SCAN", "program": "dft", "energy_above_hull_meV_per_atom": 50, "magnetic_order": "antiferromagnetic"}, "notes_on_the_results": {"notes": ["The free electrons' plasma energy is 2.07 eV (2.0 across c and 2.3 along c). The plasmon is given for light polarised along c, where the crystal conducts best. That polarisation's ε₁ first rises through zero at 0.49 eV, but with an ε₂ of 7.4 that is too damped to count as a plasmon. The lowest zero that is sharp, or has little loss, is the plasmon at 12.45 eV.", "Up to 8 eV, the mean ε₂ of the transitions between bands has local peaks of 30 at 0.7 eV, 9.6 at 3.7 eV and 6.8 at 6.0 eV. For light polarised along c, the ε₂ of the transitions between bands is already over 1 at 0.3 eV, the lowest energy that is looked at, so no onset is given. A clear window, in which it stays under 1 just above the plasmon, is looked for only where the plasmon lies under 5 eV.", "At 633 nm, depending on the polarisation, it reflects 32% across c and 36% along c, a contrast of 5 points by the unrounded values.", "Between 0.5 and 5 eV, a small sphere of it in water absorbs with its most prominent peak at 1.92 eV, where its cross-section for each volume is 20 μm² per μm³ and ε is 0.38 + 6.5i for the polarisation that absorbs most. By 5 eV that cross-section has risen further, to 59. The sphere's plasmon needs ε₁ near −3.5 and a small ε₂.", "From 0.91 eV to 1.87 eV, ε₁ is negative for one polarisation and positive for another, and that is the widest of several such stretches. But to count as hyperbolic it has to be larger in size than ε₂ in both, and no such range is 0.05 eV wide. Within that stretch it comes nearest at 1.63 eV, where ε is −3.9 + 9.4i across c and 3.7 + 9.0i along c.", "The remaining notes are on the crystal's structure and ground state.", "Only some starts reach its moments, and DFT often gives such a metal moments that the real one lacks, so this one's may not be real."]}, "run_times": {"this_property": ["r²SCAN single point with independent-particle optics (9 atoms, 9×9×9 k-mesh, 121 bands, k·p interpolation between the k-points, spin-polarised): 62 s on 16 vCPUs (AMD EPYC)."]}}